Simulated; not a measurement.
{"formula": "Nb5Ru4Si4", "space_group": "I4/m", "property": "vacancy", "of": {"defect": "Nb vacancy", "site": ["Nb", "2a", 0, 0, 0], "ends_as": "Ru on Nb's site, 4.6 Å from a vacancy of Ru", "charge": 0}, "method": {"name": "r²SCAN supercell, relaxed in a fixed cell", "program": "dft", "known_error": "In 25 pure metals the vacancy's energy was 0.3 eV from the measured one on average and up to 1.1 eV off; no alloy or metallic compound was checked, and of magnetic compounds only two oxides, whose O vacancies were 0.3 and 0.9 eV too high."}, "notes": ["It is in a supercell of 65 atoms that repeats every 10.3 Å.", "In the compound the chemical potential of Nb is at most its element's, and wherever it is lower, the vacancy costs less by as much.", "An element's sites are numbered in the order in which the structure lists them."], "structure": {"cell": {"a": 10.299, "c": 3.699}, "sites": [["Nb", "2a", 0, 0, 0], ["Nb", "8h", 0.2996, 0.375, 0], ["Ru", "8h", 0.1028, 0.5785, 0], ["Si", "8h", 0.0613, 0.2488, 0]], "relaxed_in": "r²SCAN", "starting_structure": "a calculated one from the Alexandria database"}, "values": {"formation_energy_with_its_atom_put_in_its_element_eV": 2.75, "the_same_with_no_atom_moved_eV": 3.87, "element_as": "bcc Nb (space group Im-3m)", "change_of_net_moment_muB": 0.0}, "ground_state": {"method": "r²SCAN", "program": "dft", "energy_above_hull_meV_per_atom": 56, "magnetic_order": "none"}, "notes_on_the_results": {"notes": ["Of the sites that DFT relaxed, the cheapest is Nb1.", "Relaxing moves the nearest atoms: 4 Si by 0.12 Å inwards on average; 8 Nb by 0.05 Å outwards on average. One Ru atom moves into the empty site and leaves its own, so the defect is an antisite, 4.6 Å from a vacancy of Ru. The distances that shorten by 0.4 Å or more, to under 3.6 Å, are 2 Nb–Ru from 4.76 to 2.96 Å, 1 Ru–Si from 7.05 to 2.50 Å, 2 Nb–Ru from 7.16 to 3.03 Å, 1 Ru–Si from 5.37 to 2.52 Å, 1 Ru–Si from 5.17 to 2.54 Å, 2 Nb–Ru from 6.13 to 3.22 Å and 1 more, which may include new bonds.", "A learned potential (PET-OMat) gave DFT its first guesses, and found no other low minimum by pushing the atoms around this vacancy. The potential also relaxed nearby atoms of other elements into the empty site. Only its lowest result was a further starting structure for DFT, with one Ru moved in from 4.6 Å away. That led to the lowest form. A form with the site still empty could persist behind a barrier, which wasn't calculated. Such a starting structure might lower another site too. Such a search can miss a still lower form. Also relaxed: Nb1 from its first guess, 0.87 eV higher (its largest move is Si's 0.14 Å); Nb2, 0.91 eV higher (its largest move is Si's 0.12 Å). Part of that comparison is only on the relaxation's coarser k-points."]}, "run_times": {"this_property": ["The learned potential PET-OMat, relaxations of a supercell with a vacancy (64 atoms, 2 defect positions): 33 s on 16 vCPUs (AMD EPYC).", "r²SCAN relaxation in a fixed cell, 2 runs (64 atoms, 16 k-points): 25 s (4 steps) and 75 s (5 steps) on 16 vCPUs (Intel Xeon).", "r²SCAN single point, 8 runs: from 20 s (64 atoms, 16 k-points) to 1.7 min (64 atoms, 16 k-points, spin-polarised) on 16 vCPUs (Intel Xeon), summing to 8.5 min.", "r²SCAN single point (13 atoms, 80 k-points): 9 s on 4 vCPUs (Intel Xeon).", "r²SCAN relaxation in a fixed cell, 2 runs (16 k-points): 66 s (64 atoms, 6 steps) and 78 s (65 atoms, 5 steps) on 16 vCPUs (Intel Xeon).", "r²SCAN single point, 2 runs (64 atoms, 16 k-points, spin-polarised): 15 to 16 min each on 4 vCPUs (Intel Xeon).", "r²SCAN single point (64 atoms, 144 k-points): 8.4 min on 16 vCPUs (Intel Xeon).", "Together these used 7.8 vCPU-hours.", "Its runs, timed or not, include those on the perfect crystal, but not any shared ones behind its element's energy.", "Besides those, the learned potential PET-OMat, relaxations with an atom of another element moved into the empty site: 5 min on 16 vCPUs (AMD EPYC), for 64 vacancies at once."]}}